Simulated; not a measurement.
{"formula": "Y2NiAu3Al4", "space_group": "P-4m2", "property": "relaxed structure and formation energy", "method": {"name": "r²SCAN", "program": "our DFT code", "known_error": "On alloys and other crystals with few anions or none in our tests, it missed measured formation enthalpies by 0.05 eV per atom and volumes by 1.5% on average. Its competing phases and elements may have used any of our builds. Put on one zero, their energies agreed within 0.13 meV per atom in nine of ten, but about one magnetic run in fifty ended in another state."}, "notes": ["A learned potential took the relaxation's first steps, and DFT finished it. No distortion of lower symmetry was looked for, except any that an order of spins or orbitals brings, so the crystal may be unstable against one.", "The values with spin–orbit coupling rest on a further run, with no atom moved. All the others leave it out. In our tests on six compounds, our DFT code and VASP differed by 0.01 eV per atom on average in the coupling's effect on the formation energy.", "The hull is built from a list of measured and predicted phases of these elements, in the same method. Most of those were relaxed by a learned potential and then loosely by DFT, which in a few left the potential's cell as it was.", "In our tests the cohesive energies of 22 transition metals missed by 0.4 eV per atom on average, and a compound carries its elements' errors in proportion.", "The states at the Fermi level are averaged over about 0.1 eV.", "A label such as Au1 counts that element's sites, in the structure's order.", "The formation energy is relative to hcp Y (ferromagnetic in r²SCAN, unlike the real metal; the moments lower that metal by about 40 meV per Y atom), ferromagnetic fcc Ni, fcc Au and fcc Al.", "Our list of phases has no other structure of this formula, so none was compared."], "values": {"formation_energy_eV_per_atom": -0.734, "energy_above_hull_meV_per_atom": 60, "cohesive_energy_eV_per_atom": 4.49, "band_gap_eV": 0.0, "states_at_fermi_level_per_eV_per_atom": 0.48, "unenhanced_sommerfeld_coefficient_mJ_per_K2_per_mol_of_atoms": 1.13, "density_g_per_cm3": 8.31, "volume_Å3_per_atom": 18.69, "magnetic_order": "none", "formation_energy_with_spin_orbit_eV_per_atom": -0.766, "band_gap_with_spin_orbit_eV": 0.0, "states_at_fermi_level_with_spin_orbit_per_eV_per_atom": 0.47, "dimensions_of_bonding": 3, "is_polar": false, "nearest_neighbours_Å": {"Au–Al": 2.47, "Ni–Al": 2.47, "Y–Au": 3.23}, "neighbours": {"Y": "6 Au (4 at 3.23 and 2 at 3.30 Å), 8 Al (4 at 3.24 and 4 at 3.44 Å) and 2 Ni at 3.30 Å", "Ni": "4 Al at 2.47 Å, 4 Au at 2.99 Å and 4 Y at 3.30 Å [distorted cuboctahedron]", "Au1": "4 Al at 2.47 Å, 4 Ni at 2.99 Å and 4 Y at 3.30 Å [distorted cuboctahedron]", "Au2": "5 Al (1 at 2.49 and 4 at 2.57 Å) and 4 Y at 3.23 Å", "Al1 and Al2": "4 Au at 2.57 Å, 4 Al at 2.99 Å and 4 Y at 3.44 Å [distorted cuboctahedron]", "Al3": "2 Ni at 2.47 Å, 3 Au (2 at 2.47 and 1 at 2.49 Å) and 4 Y at 3.24 Å"}, "lowest_mixture_of_other_formulas": [{"formula": "YAu2Al2", "space_group": "P4/nmm", "share_of_atoms": 0.5, "formation_energy_eV_per_atom": -0.786, "structure_is_by_analogy": true}, {"formula": "YAuAl", "space_group": "Pnma", "share_of_atoms": 0.3, "formation_energy_eV_per_atom": -0.885, "structure_is_from": "the Materials Project"}, {"formula": "NiAl", "space_group": "Pm-3m", "share_of_atoms": 0.2, "formation_energy_eV_per_atom": -0.676, "structure_is_from": "the Materials Project"}], "energy_above_that_mixture_meV_per_atom": 60}, "structure": {"cell": {"a": 4.222, "c": 10.488}, "sites": [["Y", "2g", 0, 0.5, 0.2415], ["Ni", "1a", 0, 0, 0], ["Au", "1b", 0.5, 0.5, 0], ["Au", "2g", 0, 0.5, 0.6401], ["Al", "1c", 0.5, 0.5, 0.5], ["Al", "1d", 0, 0, 0.5], ["Al", "2g", 0, 0.5, 0.8774]], "relaxed_in": "r²SCAN", "before_relaxation": {"source": "a calculated one from the Alexandria database", "space_group": "P-4m2", "cell": {"a": 4.251, "c": 10.583}, "sites": [["Y", "2g", 0, 0.5, 0.2412], ["Ni", "1a", 0, 0, 0], ["Au", "1b", 0.5, 0.5, 0], ["Au", "2g", 0, 0.5, 0.6407], ["Al", "1c", 0.5, 0.5, 0.5], ["Al", "1d", 0, 0, 0.5], ["Al", "2g", 0, 0.5, 0.8775]]}}, "notes_on_the_results": {"notes": ["No lower state came from starting with parallel or opposed spins."]}, "run_times": {"relaxation_and_ground_state": ["The learned potential PET-OMat, first guess at the structure, which DFT may not use (10 atoms): 9 s on 4 vCPUs (AMD EPYC).", "Our DFT code, r²SCAN single point, 8 runs (10 atoms): from 11 s (196 k-points, light settings) to 27 s (196 k-points, spin-polarised, light settings) on 4 vCPUs (AMD EPYC), summing to 2.4 min.", "Our DFT code, r²SCAN single point, 3 runs (20 atoms, spin-polarised, light settings): from 16 s (100 k-points) to 23 s (128 k-points) on 16 vCPUs (AMD EPYC), summing to 59 s.", "Our DFT code, r²SCAN relaxation (10 atoms, 196 k-points, 5 steps): 30 s on 4 vCPUs (AMD EPYC).", "Our DFT code, r²SCAN relaxation (10 atoms, 486 k-points, 4 steps): 13 s on 16 vCPUs (AMD EPYC).", "Our DFT code, r²SCAN single point with band energies (10 atoms, 256 k-points, bands at 126 k-points): 13 s on 16 vCPUs (AMD EPYC).", "Our DFT code, r²SCAN single point with density of states (10 atoms, 147 k-points, 1,176-point k-mesh for the density of states): 21 s on 4 vCPUs (AMD EPYC).", "Our DFT code, r²SCAN+SOC single point with density of states (10 atoms, 147 k-points, 1,176-point k-mesh for the density of states): 30 s on 16 vCPUs (AMD EPYC).", "Together these used 44 vCPU-minutes."]}}